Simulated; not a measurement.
{"formula": "GdRh", "space_group": "Pm-3m", "property": "an error bar on a formation energy", "method": {"name": "BEEF-vdW's ensemble, starting from the crystal as relaxed in r²SCAN", "program": "VASP 6.6.1", "settings": {"compare": "elements"}, "run_in": "BEEF-vdW", "as_run": ["Energies in BEEF-vdW, by VASP. Each spread is one standard deviation over its ensemble of functionals, with the structures and densities held.", "The crystal was relaxed again in BEEF-vdW, from its ground state's magnetic order, and its volume grew by 3.7%."], "by_quantity": ["formation energy: BEEF-vdW, with its ensemble's spread"], "in_general": "The crystal, its elements and competing phases are relaxed in BEEF-vdW, a trained functional with an ensemble of variants (Wellendorff et al., 2012). Of our 124 nonmagnetic compounds, 65% had a measured enthalpy within one spread. BEEF-vdW's formation enthalpies were 0.18 eV per atom too shallow for insulators, 0.12 for carbides, nitrides and borides, and about right for intermetallics. The spread misses errors that all variants share, as in NiO. VASP gives the energies, their parts, forces and stresses, and ASE makes the ensemble's members from the parts. Our own scripts step the structures to their minima, take differences between phases, and work out the members' spread and shares."}, "notes": ["Energies in BEEF-vdW, by VASP. Each spread is one standard deviation over its ensemble of functionals, with the structures and densities held.", "It wasn't set against any competing phase.", "All the ensemble's functionals are GGAs, so its spread leaves out what a U or exact exchange would do to d or f electrons with moments. Our 124 test compounds had no moments."], "structure": {"cell": {"a": 3.447}, "sites": [["Gd", "1a", 0, 0, 0], ["Rh", "1b", 0.5, 0.5, 0.5]], "relaxed_in": "r²SCAN", "starting_structure": "a measured one from the Crystallography Open Database"}, "values": {"formation_energy_in_BEEF-vdW_in_eV_per_atom": -0.807, "spread_of_the_formation_energy_over_BEEF-vdW's_ensemble_in_eV_per_atom": 0.137}, "notes_on_the_results": {"notes": ["The crystal was relaxed again in BEEF-vdW, from its ground state's magnetic order, and its volume grew by 3.7%.", "Formation energy: −0.807 eV per atom, with a spread of 0.137, from hcp Gd (space group P6_3/mmc, antiferromagnetic in BEEF-vdW, unlike the real metal) and fcc Rh (space group Fm-3m)."], "on_the_method": {"uncertainty_of_the_calculation": {"formation energy": "0.14 eV per atom"}}}, "run_times": {"this_calculation": ["VASP, BEEF-vdW single point (2 atoms, 108 k-points, spin-polarised, light settings): 24 s on 16 vCPUs (AMD EPYC).", "The learned potential PET-OMat, finite-difference Hessian to precondition DFT's relaxation, 2 runs (2 atoms): 11 s each on 4 vCPUs (AMD EPYC).", "VASP, BEEF-vdW relaxation, 2 runs (2 atoms, spin-polarised, 3 steps): 87 s (1,024 k-points) and 2.8 min (2,916 k-points) on 16 vCPUs (Intel Xeon).", "VASP, BEEF-vdW single point with its error ensemble, 3 runs: from 28 s (1 atom, 20×20×20 k-mesh) to 2.9 min (2 atoms, 2,025 k-points, spin-polarised) on 16 vCPUs (AMD EPYC), summing to 4.7 min.", "Together these used 2.5 vCPU-hours."]}}